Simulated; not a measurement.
{"formula": "YCu3Ni4O12", "space_group": "Im-3", "property": "relaxed structure and formation energy", "method": {"name": "r²SCAN+U (U = 3 eV on Cu and 2.4 eV on Ni)", "program": "dft", "known_error": "On oxides, oxysalts and halides of mono- and divalent Cu in our tests, each left out of the fit of its elements' energies, it missed measured formation enthalpies by 0.02 eV per atom on average. Its competing phases and elements may have used any of our builds. Put on one zero, their energies agreed within 0.13 meV per atom in nine of ten, but about one magnetic run in fifty ended in another state."}, "notes": ["A learned potential took the relaxation's first steps, and DFT finished it. No distortion of lower symmetry was looked for, except any that an order of spins or orbitals brings, so the crystal may be unstable against one.", "The hull is built from a list of measured and predicted phases of these elements, in the same method. Most of those were relaxed by a learned potential and then loosely by DFT, which in a few left the potential's cell as it was.", "The energies of the metals with a U, and of O₂, F₂ and Cl₂, each have a shift that is fitted to measured formation enthalpies.", "The states at the Fermi level are averaged over about 0.1 eV.", "The formation energy is relative to hcp Y (ferromagnetic in r²SCAN, unlike the real metal; the moments lower that metal by about 40 meV per Y atom), Cu's fitted energy, Ni's fitted energy and O₂'s fitted energy.", "Our list of phases has no other structure of this formula, so none was compared.", "The relaxed crystal is itself among the listed phases, one from the Materials Project.", "r²SCAN+U can choose the wrong magnetic order, or give one to a crystal that really has none."], "caution": "Some of these results are doubtful; see the notes after them.", "values": {"formation_energy_eV_per_atom": -1.22, "energy_above_hull_meV_per_atom": 38, "band_gap_eV": 0.0, "states_at_fermi_level_per_eV_per_atom": 0.17, "unenhanced_sommerfeld_coefficient_mJ_per_K2_per_mol_of_atoms": 0.4, "density_g_per_cm3": 6.32, "volume_Å3_per_atom": 9.28, "magnetic_order": "ferromagnetic", "kind_of_order_is_decided_in_this_method": true, "net_moment_μB_per_formula_unit": 4.0, "dimensions_of_bonding": 3, "is_polar": false, "nearest_neighbours_Å": {"Cu–O": 1.86, "Ni–O": 1.93, "Y–O": 2.52}, "neighbours": {"Y": "12 O at 2.52 Å [YO₁₂ icosahedron]", "Cu": "4 O at 1.86 Å [CuO₄ square, angles 83 to 97°]", "Ni": "6 O at 1.93 Å [NiO₆ octahedron]", "O": "1 Cu at 1.86 Å, 2 Ni at 1.93 Å and 1 Y at 2.52 Å"}, "shortest_distances_of_other_pairs_Å": {"Y–Ni": 3.11, "Cu–Ni": 3.11, "Y–Cu": 3.59, "Cu–Cu": 3.59, "Ni–Ni": 3.59}, "lowest_mixture_of_other_formulas": [{"formula": "Ni7O8", "space_group": "Fm-3m", "share_of_atoms": 0.429, "formation_energy_eV_per_atom": -1.166, "structure_is_from": "our own calculations"}, {"formula": "YCu2O4", "space_group": "C2/c", "share_of_atoms": 0.35, "formation_energy_eV_per_atom": -1.934, "structure_is_from": "the Materials Project"}, {"formula": "O2", "share_of_atoms": 0.121}, {"formula": "CuO", "space_group": "C2/c", "share_of_atoms": 0.1, "formation_energy_eV_per_atom": -0.813, "structure_is_from": "the Materials Project"}], "energy_above_that_mixture_meV_per_atom": 38}, "structure": {"cell": {"a": 7.186}, "sites": [["Y", "2a", 0, 0, 0], ["Cu", "6b", 0, 0.5, 0.5], ["Ni", "8c", 0.25, 0.25, 0.25], ["O", "24g", 0, 0.171, 0.3058]], "relaxed_in": "r²SCAN+U (U = 3 eV on Cu and 2.4 eV on Ni)", "before_relaxation": {"source": "a calculated one from the Materials Project", "space_group": "Im-3", "cell": {"a": 7.274}, "sites": [["Y", "2a", 0, 0, 0], ["Cu", "6b", 0, 0.5, 0.5], ["Ni", "8c", 0.25, 0.25, 0.25], ["O", "24g", 0, 0.1685, 0.3061]]}}, "notes_on_the_results": {"notes": ["Through its 12 O, Y shares faces with 8 Ni, and edges with 6 Cu. Through its 4 O, Cu shares edges with 2 Y, and corners with 8 Ni. Through its 6 O, Ni shares faces with 2 Y, and corners with 6 Cu and 6 Ni (Ni–O–Ni 138°).", "The Ni ions lie on a symmetry axis and, by a rough count from the net moment, may have their d level partly filled, and no run started from a Jahn–Teller distortion that alternates from ion to ion. So r²SCAN+U could have missed a gap that needs such a distortion, or an order of the orbitals or charges.", "Occupations of the d shells' natural orbitals, out of 1 for each spin, with U = 3 eV on Cu and 2.4 eV on Ni: Cu, majority 0.99 × 3, 0.98, 0.72 and minority 0.99 × 3, 0.98, 0.57; Ni, majority 1.00, 0.99 × 2, 0.83 × 2 and minority 1.00, 0.99 × 2, 0.26 × 2.", "The electrons with a U may settle in several states, and this is the lowest that a search found in this cell.", "The crystal comes out as a metal with its U, which suits insulators: a U favours moments, and an order of charges or orbitals that would open a gap can be missed."]}, "run_times": {"relaxation_and_ground_state": ["r²SCAN+U single point, 22 runs (20 atoms): from 8 s (3×3×3 k-mesh, spin-polarised, light settings) to 72 s (4×4×4 k-mesh, spin-polarised) on 4 vCPUs (AMD EPYC), summing to 10 min.", "r²SCAN+U single point, 11 runs (spin-polarised): from 12 s (20 atoms, 6×6×6 k-mesh, light settings) to 4.1 min (80 atoms, 128 k-points) on 16 vCPUs (AMD EPYC), summing to 11 min.", "r²SCAN+U search for the lowest filling of the orbitals, 3 runs (20 atoms, 3×3×3 k-mesh, spin-polarised, light settings): 13 to 36 s each on 4 vCPUs (AMD EPYC), summing to 79 s.", "r²SCAN+U relaxation, 5 runs (spin-polarised): from 15 s (20 atoms, 6×6×6 k-mesh, 5 steps) to 3.6 min (80 atoms, 64 k-points, 5 steps) on 16 vCPUs (AMD EPYC), summing to 7.9 min.", "r²SCAN+U single point with band energies, 2 runs (20 atoms, 8×8×8 k-mesh, spin-polarised): 14 s (bands at 12 k-points) and 23 s (bands at 90 k-points) on 16 vCPUs (AMD EPYC).", "Together these used 6.0 vCPU-hours."]}}